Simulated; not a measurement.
{"formula": "AgI", "space_group": "P6_3mc", "property": "relaxed structure and ground state", "method": {"name": "SCAN", "program": "VASP 6.6.1", "in_general": "The crystal is relaxed with density functional theory in VASP, a plane-wave PAW code, using SCAN, a meta-GGA functional, with spin. DFT starts from a learned potential's guess (PET-MAD or PET-OMat) where that lies near the starting structure, and from the starting structure too where the guess goes far. A few collinear magnetic orders are tried wherever a moment survives, and the relaxation keeps the starting symmetry unless such an order lowers it. All this is at 0 K, for perfectly ordered crystals, without zero-point energy, spin–orbit coupling, a Hubbard U or long-range dispersion forces. VASP gives the energies, forces and stresses, and our own optimiser moves the atoms and the cell, with the stress corrected for the finite cutoff.", "caveats": ["Spin–orbit coupling, which is left out, may narrow this gap. In our tests on 207 iodides, pooled over methods from PBE and r²SCAN to hybrids and G₀W₀, it took 0.2 eV off the gap in the median, and up to 0.5."]}, "values": {"volume_Å3_per_atom": 34.97, "density_g_per_cm3": 5.57, "formation_energy_eV_per_atom": -0.243, "band_gap_eV": 1.71, "least_direct_gap_eV": 1.71, "magnetic_order": "none"}, "structure": {"cell": {"a": 4.618, "c": 7.574}, "sites": [["Ag", "2b", "1/3", "2/3", 0], ["I", "2b", "1/3", "2/3", 0.3733]], "relaxed_in": "SCAN", "starting_structure": "a measured one from the Crystallography Open Database", "before_relaxation": {"space_group": "P6_3mc", "cell": {"a": 4.59, "c": 7.52}, "sites": [["Ag", "2b", "1/3", "2/3", 0], ["I", "2b", "1/3", "2/3", 0.37]]}}, "measured": ["Measured at an unlisted temperature: a = 4.590 Å and c = 7.520 Å (Helmholz, The Journal of Chemical Physics, 1935; COD 1011025). Cells that old were often given in kX units, and so may be 0.2% too short. The relaxed volume is 1.9% larger. In the measured cell, the relaxed fractional coordinates put every atom within 0.02 Å of its measured place."], "notes_on_the_results": {"notes": ["Relaxed AgI: space group P6_3mc, 4 atoms in the primitive cell, 34.97 Å³ per atom, 5.57 g/cm³", "Neighbours: Ag has 4 I at 2.83 Å [AgI₄ tetrahedron]. I has 4 Ag at 2.83 Å.", "Formation energy: −0.243 eV per atom, from fcc Ag (space group Fm-3m) and solid I₂ (space group Cmce).", "Magnetism: no moments survive from a start with parallel spins.", "Band gap (SCAN): 1.71 eV, direct, at Γ. Spin–orbit coupling, which is left out, may narrow this gap. In our tests on 207 iodides, pooled over methods from PBE and r²SCAN to hybrids and G₀W₀, it took 0.2 eV off the gap in the median, and up to 0.5."]}, "run_times": {"this_calculation": ["The learned potential PET-MAD, first guess at the structure, which DFT may not use (4 atoms): 11 s on 4 vCPUs (AMD EPYC).", "VASP, SCAN single point (4 atoms, 48 k-points, spin-polarised, light settings): 82 s on 4 vCPUs (AMD EPYC).", "The learned potential PET-OMat, finite-difference Hessian to precondition DFT's relaxation, 2 runs (4 atoms): 6 to 8 s each on 4 vCPUs.", "VASP, SCAN relaxation, 2 runs (4 atoms): 5.4 min (48 k-points, 8 steps) and 6.0 min (196 k-points, 3 steps) on 4 vCPUs (AMD EPYC).", "VASP, SCAN single point with band energies (4 atoms, 75 k-points, bands at 63 k-points): 2.8 min on 4 vCPUs (AMD EPYC).", "Together these used 64 vCPU-minutes."]}}